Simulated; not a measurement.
{"formula": "Na4IrSbO6", "space_group": "C2", "property": "electric field gradients and quadrupole couplings", "method": {"name": "r²SCAN", "program": "dft", "known_error": "These runs use's own PAW data, which differ from the ground state's."}, "notes": ["The gradients are for atoms at rest. Vzz is the tensor's principal value of largest size. A coupling is the size of eQVzz/h, for the isotope's tabulated quadrupole moment Q (Stone, IAEA, INDC(NDS)-0833, 2021). A site's number counts its element's sites in the structure's order.", "Spin–orbit coupling is left out, which can move the gradients at and beside Ir and Sb. In our tests it moved some heavy elements' by next to nothing, and Bi's in Bi₂Se₃ by over half.", "The remaining notes are on the crystal's structure and ground state.", "In our tests on compounds of Rh, Ir, Pd, Pt or Au with oxygen or a halogen, the gap in r²SCAN was typically 30 to 50% narrower than HSE06's, which may itself be too wide.", "With spin–orbit coupling a gap in r²SCAN is usually too narrow, so it needn't be nearer the real one than the gap without."], "structure": {"cell": {"a": 5.471, "b": 9.469, "c": 5.618, "beta": 109.06}, "sites": [["Na", "2a", 0, 0, 0], ["Na", "2a", 0, 0.3179, 0], ["Na", "2a", 0, 0.6726, 0], ["Na", "2b", 0, 0.161, 0.5], ["Ir", "2b", 0, 0.8286, 0.5], ["Sb", "2b", 0, 0.4946, 0.5], ["O", "4c", 0.2068, 0.6564, 0.7096], ["O", "4c", 0.2394, 0.4817, 0.2908], ["O", "4c", 0.2447, 0.3461, 0.7091]], "relaxed_in": "r²SCAN", "starting_structure": "a calculated one from the Open Quantum Materials Database"}, "values": {"sites": {"Na1": {"Vzz_1e21_V_per_m2": -1.26, "asymmetry": 0.72, "isotope": "23Na", "quadrupole_coupling_size_MHz": 3.16, "highest_NQR_line_MHz": 1.71}, "Na2": {"Vzz_1e21_V_per_m2": -0.97, "asymmetry": 0.69, "isotope": "23Na", "quadrupole_coupling_size_MHz": 2.43, "highest_NQR_line_MHz": 1.31}, "Na3": {"Vzz_1e21_V_per_m2": -1.88, "asymmetry": 0.12, "isotope": "23Na", "quadrupole_coupling_size_MHz": 4.73, "highest_NQR_line_MHz": 2.37}, "Na4": {"Vzz_1e21_V_per_m2": 1.03, "asymmetry": 0.01, "isotope": "23Na", "quadrupole_coupling_size_MHz": 2.6, "highest_NQR_line_MHz": 1.3}, "Ir": {"Vzz_1e21_V_per_m2": 0.74, "asymmetry": 0.03, "Vzz_axis": "at 54° to its shortest bond (to O)", "isotope": "191Ir", "quadrupole_coupling_size_MHz": 14.5, "highest_NQR_line_MHz": 7.26}, "Sb": {"Vzz_1e21_V_per_m2": 5.53, "asymmetry": 0.29, "isotope": "121Sb", "quadrupole_coupling_size_MHz": 72.5, "highest_NQR_line_MHz": 21.4}, "O1": {"Vzz_1e21_V_per_m2": -9.89, "asymmetry": 0.64, "isotope": "17O", "quadrupole_coupling_size_MHz": 6.12, "highest_NQR_line_MHz": 1.72}, "O2": {"Vzz_1e21_V_per_m2": -10.1, "asymmetry": 0.68, "isotope": "17O", "quadrupole_coupling_size_MHz": 6.27, "highest_NQR_line_MHz": 1.75}, "O3": {"Vzz_1e21_V_per_m2": -9.92, "asymmetry": 0.67, "isotope": "17O", "quadrupole_coupling_size_MHz": 6.14, "highest_NQR_line_MHz": 1.72}}}, "ground_state": {"method": "r²SCAN", "program": "dft", "energy_above_hull_meV_per_atom": 2, "magnetic_order": "none"}, "notes_on_the_results": {"notes": ["By Löwdin's projections in the DFT code, Ir's d orbitals hold 7.40 electrons, and dxy + dx²−y² − (dxz + dyz)/2 − dz² is −0.13, with z along the axis of Vzz. These counts move charge from anions to cations, so they compare only between sites with like neighbours, and to about 0.03 electron. A positive imbalance makes Vzz more positive, but uneven p orbitals, which aren't counted, often outweigh it.", "The gradient at Ir is less sure than the known error says."]}, "run_times": {"this_property": ["r²SCAN single point with electric field gradients (12 atoms, 256 k-points): 42 s on 4 vCPUs (Intel Xeon).", "r²SCAN single point (12 atoms, 256 k-points): 48 s on 4 vCPUs (Intel Xeon).", "Together these used 6.0 vCPU-minutes."]}}